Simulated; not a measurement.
{"formula": "Sr2UZrO6", "space_group": "P2_1/c", "property": "relaxed structure and formation energy", "method": {"name": "r²SCAN+U (U = 1 eV on uranium)", "program": "dft", "known_error": "On oxides and halides of Ce and uranium in our tests, it missed measured formation enthalpies by 0.04 eV per atom on average."}, "notes": ["A learned potential took the relaxation's first steps, and DFT finished it. No distortion of lower symmetry was looked for, except any that an order of spins or orbitals brings, so the crystal may be unstable against one.", "The values with spin–orbit coupling rest on a further run, with no atom moved and the spins started along c. All the others leave it out.", "The hull is built from a list of measured and predicted phases of these elements, in the same method. Most of those were relaxed by a learned potential and then loosely by DFT, which in a few left the potential's cell as it was.", "The energies of the metals with a U, and of O₂, F₂ and Cl₂, each have a shift that is fitted to measured formation enthalpies.", "A label such as O1 counts that element's sites, in the structure's order.", "Our list of phases has no other structure of this formula, so none was compared.", "The moments on uranium are the spins alone, without the orbital moment, which opposes the spin and is usually as large or larger. The real moments on uranium, and their order, may be quite different, or they may vanish.", "Uranium has no stable isotope, so this crystal is radioactive.", "The formation energy isn't corrected for spin–orbit coupling.", "In our tests on UO₂, CeO₂ and CeF₃, the gap in r²SCAN+U was about 1 to 3 eV too narrow (against the measured gaps in Chen and Kaltsoyannis, J. Phys. Chem. C 126, 11426, 2022; Lukens et al., Chemical Science, 2023; and Itoh et al., Journal of Luminescence, 2009).", "With spin–orbit coupling a gap in r²SCAN+U is usually too narrow, so it needn't be nearer the real one than the gap without.", "r²SCAN+U can choose the wrong magnetic order, or give one to a crystal that really has none."], "caution": "Some of these results are doubtful; see the notes after them.", "structure": {"cell": {"a": 5.93, "b": 6.008, "c": 10.303, "beta": 125.22}, "sites": [["Sr", "4e", 0.2594, 0.0405, 0.7502], ["U", "2a", 0, 0, 0], ["Zr", "2d", 0.5, 0, 0.5], ["O", "4e", 0.1642, 0.0321, 0.2591], ["O", "4e", 0.2636, 0.6992, 0.0487], ["O", "4e", 0.3547, 0.2131, 0.0497]], "relaxed_in": "r²SCAN+U (U = 1 eV on uranium)", "before_relaxation": {"source": "a calculated one from the Alexandria database", "space_group": "P2_1/c", "cell": {"a": 5.949, "b": 6.05, "c": 10.329, "beta": 125.01}, "sites": [["Sr", "4e", 0.2599, 0.0398, 0.7503], ["U", "2a", 0, 0, 0], ["Zr", "2d", 0.5, 0, 0.5], ["O", "4e", 0.1651, 0.0298, 0.2555], ["O", "4e", 0.2609, 0.7031, 0.0479], ["O", "4e", 0.3468, 0.2123, 0.0483]]}}, "values": {"formation_energy_eV_per_atom": -3.548, "energy_above_hull_meV_per_atom": 27, "band_gap_eV": 1.59, "gap_is_direct": false, "least_direct_gap_eV": 1.71, "density_g_per_cm3": 6.65, "volume_Å3_per_atom": 14.99, "magnetic_order": "antiferromagnetic", "kind_of_order_is_decided_in_this_method": false, "net_moment_μB_per_formula_unit": 0.0, "band_gap_with_spin_orbit_eV": 1.36, "dimensions_of_bonding": 3, "is_polar": false, "nearest_neighbours_Å": {"Zr–O": 2.11, "U–O": 2.25, "Sr–O": 2.5}, "neighbours": {"Sr": "8 O at 2.50 to 3.00 Å [2 more O at 3.50 Å]", "U": "6 O (4 at 2.25 and 2 at 2.26 Å) [UO₆ octahedron]", "Zr": "6 O (4 at 2.11 and 2 at 2.12 Å) [ZrO₆ octahedron]", "O1": "1 Zr at 2.11 Å, 1 U at 2.26 Å and 2 Sr at 2.50 and 2.64 Å", "O2": "1 Zr at 2.11 Å, 1 U at 2.25 Å and 3 Sr (1 at 2.54, 1 at 2.82 and 1 at 3.00 Å)", "O3": "1 Zr at 2.12 Å, 1 U at 2.25 Å and 3 Sr (1 at 2.52, 1 at 2.85 and 1 at 2.98 Å)"}, "shortest_distances_of_other_pairs_Å": {"Sr–Zr": 3.47, "Sr–U": 3.47}, "lowest_mixture_of_other_formulas": [{"formula": "SrZrO3", "space_group": "Pnma", "share_of_atoms": 0.5, "formation_energy_eV_per_atom": -3.681, "structure_is_from": "the Materials Project"}, {"formula": "Sr2UO4", "space_group": "Pbam", "share_of_atoms": 0.35, "formation_energy_eV_per_atom": -3.373, "structure_is_from": "Alexandria"}, {"formula": "UO2", "space_group": "Cmce", "share_of_atoms": 0.15, "formation_energy_eV_per_atom": -3.696, "structure_is_from": "our own calculations"}], "energy_above_that_mixture_meV_per_atom": 27}, "notes_on_the_results": {"notes": ["The lowest orders that were compared lie within 1 meV per magnetic atom of each other, so in this method the crystal would order only below about 10 K, if at all, unless other pairs of spins couple more strongly.", "Through its 8 O, Sr shares faces with 1 U and 1 Zr, edges with 4 Sr, 2 U and 2 Zr, and corners with 6 Sr, 1 U and 1 Zr. Through its 6 O, U shares faces with 2 Sr, edges with 4 Sr, and corners with 2 Sr and 6 Zr. Through its 6 O, Zr shares faces with 2 Sr, edges with 4 Sr, and corners with 2 Sr and 6 U.", "The formation energy is relative to fcc Sr (ferromagnetic in r²SCAN, unlike the real metal; the moments lower that metal by about 8 meV per Sr atom), uranium's fitted energy, ω-Zr (not its usual form) and O₂'s fitted energy.", "The magnetic order is undecided, since the lowest states are too close to rank with confidence.", "The gap depends on the order: in r²SCAN+U and on the same k-points, another state, with a net moment of 2.0 μB per formula unit, has a gap that is 0.12 eV narrower.", "Occupations of the f shells' natural orbitals, out of 1 for each spin, with U = 1 eV on uranium: U, majority 0.99 × 2, 0.14, 0.13, 0.09, 0.05 × 2 and minority 0.10 × 3, 0.05, 0.04 × 2, 0.00. These 5f orbitals are found without spin–orbit coupling, which would mix them, so the real states are combinations of them.", "The electrons with a U may settle in several states, and this is the lowest that a search found in this cell.", "The band gap is indirect, from Γ to the zone-boundary point k = (0.5, 0, −1). The least direct gap lies at the zone-boundary point k = (0.5, 0, −1). Here k is in the reciprocal axes of the conventional cell."]}, "run_times": {"relaxation_and_ground_state": ["The learned potential PET-OMat, first guess at the structure, which DFT may not use (20 atoms): 7 s on 4 vCPUs (Intel Xeon).", "r²SCAN+U single point, 8 runs (20 atoms): from 25 s (36 k-points, light settings) to 3.7 min (36 k-points, spin-polarised) on 4 vCPUs (Intel Xeon), summing to 11 min.", "r²SCAN+U single point, 9 runs (spin-polarised): from 22 s (20 atoms, 36 k-points, light settings) to 83 s (40 atoms, 16 k-points, light settings) on 16 vCPUs (Intel Xeon), summing to 8.3 min.", "r²SCAN+U search for the lowest filling of the orbitals, 2 runs (20 atoms, 8 k-points, spin-polarised, light settings): 45 to 70 s each on 4 vCPUs (Intel Xeon).", "r²SCAN+U relaxation (20 atoms, 36 k-points, spin-polarised, 8 steps): 1.8 min on 16 vCPUs (Intel Xeon).", "r²SCAN+U single point with band energies, 4 runs (20 atoms, spin-polarised): from 28 s (24 k-points, bands at 12 k-points) to 1.7 min (140 k-points, bands at 30 k-points) on 16 vCPUs, summing to 4.7 min.", "r²SCAN+U+SOC single point with band energies, 2 runs (20 atoms, 24 k-points): 3.7 min (bands at 12 k-points) and 20 min (with a search for the band edges over many further k-points) on 16 vCPUs (Intel Xeon).", "Together these used 11 vCPU-hours."]}}